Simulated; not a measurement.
{"formula": "Ba6Pd2I3Br", "space_group": "C2/m", "property": "magnetic ground state among collinear orders", "method": {"name": "r²SCAN+rVV10", "program": "dft", "known_error": "On oxides and halides that come out as metals without a U in our tests, it told rightly whether a magnet has a net moment or is an antiferromagnet in 25 of 44, and gave moments to 32 of 38 that have no magnetic order. Its competing phases and elements may have used any of our builds. Put on one zero, their energies agreed within 0.13 meV per atom in nine of ten, but about one magnetic run in fifty ended in another state."}, "notes": ["The moments are spins alone, and a site's is that within a sphere whose radius is about 0.4 of its atom's shortest bond.", "A label such as Ba1 counts that element's sites, in the structure's order.", "The values leave out spin–orbit coupling.", "Without a U, r²SCAN+rVV10 can turn an insulating oxide or halide with moments into a metal."], "caution": "Some of these results are doubtful; see the notes after them.", "structure": {"cell": {"a": 8.103, "b": 13.993, "c": 8.901, "beta": 107.59}, "sites": [["Ba", "4i", 0.2145, 0, 0.2074], ["Ba", "8j", 0.2467, 0.3225, 0.2108], ["Pd", "4g", 0, 0.1676, 0], ["I", "2c", 0, 0, 0.5], ["I", "4h", 0, 0.3414, 0.5], ["Br", "2b", 0, 0.5, 0]], "relaxed_in": "r²SCAN+rVV10", "starting_structure": "a calculated one from the Alexandria database"}, "values": {"magnetic_order": "antiferromagnetic", "kind_of_order_is_decided_in_this_method": true, "net_moment_μB_per_formula_unit": 0.0, "site_moments_μB": {"Ba1": [0.06, -0.06], "Ba2": [0.06, -0.06], "Br": [0.03, -0.03]}, "list_of_orders": [{"order": "the ground state's order (spins opposed in all of the Ba2–Ba2 pairs at 5.53 Å, all of the Ba1–Ba2 pairs at 5.67 Å, all of the Ba1–Ba1 pairs at 5.84 Å, all at 7.09 Å, all of the Ba1–Ba2 pairs at 7.26 Å, all of the Ba2–Ba2 pairs at 7.42 Å and all at 7.44 Å)", "energy_meV_per_magnetic_atom": -2.9}, {"order": "spins opposed in all of the Ba1–Ba1 pairs at 5.84 Å and all at 7.09 Å", "energy_meV_per_magnetic_atom": -1.5}, {"order": "parallel spins", "energy_meV_per_magnetic_atom": 0}]}, "ground_state": {"method": "r²SCAN+rVV10", "program": "dft", "energy_above_hull_meV_per_atom": 14}, "notes_on_the_results": {"notes": ["By their coarse meshes of k-points, the list's energies can be several meV off.", "Spins are parallel out to 4.97 Å, and opposed in all of the Ba2–Ba2 pairs at 5.52 Å and in all of the Ba1–Ba2 pairs at 5.67 Å. Each spin is spread over several atoms or lies between them. The spin density's absolute value adds up to 2.09 μB per formula unit, and the moments within atomic spheres, without their signs, to 0.41. The state that counts as parallel spins has a net moment of 1.95 μB per formula unit. DFT often gives a metal weak moments that the real one lacks, so this one's may not be real.", "This is the lowest state found from 19 collinear starts. The list's distances and energies, per Ba, are from rougher runs with fewer k-points, on the structure relaxed from parallel spins. With the two compared states relaxed and with the full k-points, this state lies 1.6 meV per Ba below parallel spins. Most of the moment lies outside the spheres of the atoms that count as magnetic, so these energies aren't couplings between those atoms' spins. The list leaves out the starts that lost their opposed spins, or that were compared only on other k-points, and some higher states. On the structure relaxed from parallel spins, this order lies 1.6 meV per Ba below them with the full k-points, and 2.0 below them with a finer mesh."]}}